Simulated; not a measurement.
{"material": "amorphous SiO₂/largely crystalline HfO₂ with an oxide layer of 50% Ca and 50% Y", "family": "dipole layers between amorphous silica and largely crystalline hafnia", "design": {"dopant": "Ca", "codopant": "Y", "share": 50}, "added_cations_1e14_per_cm2": {"Ca": 3.63, "Y": 3.63}, "method": "Learned potentials made this structure. NEP89 quenched the two films, and PET-MAD relaxed them, and then, with every mass set to 25 u, melted the middle of the stack at 5000 K, held it at 3200 K for 4.5 ps, cooled it to 1400 K in 9 ps and then to 100 K, and relaxed it. r²SCAN at 500 eV (PAW, Γ point, dipole correction) then relaxed it for up to 12 steps, towards 0.12 eV/Å. Atoms tagged 0 stayed where the potentials put them, and those tagged 2 moved as one body. The undoped stacks' and crystalline oxides' values were calculated beforehand in the DFT code, with the same PAW files. A threshold shift is the vacuum step of a blank, which is the same stack with a layer of HfO₂, less this stack's.", "check_against_measurements": "This method missed its check: for six elements, differences between mean shifts were 0.32 V off, where 0.25 was allowed and predicting no change gives 0.44. That supports a large change's direction, and not its size. The other quantities are unchecked. No measured shift was compared for Ca. Measured with Y alone, in other stacks: −0.14 V for 0.1 nm of its oxide, and −0.22 V for 0.7 nm (Zheng et al., IEEE Transactions on Electron Devices, 2022).", "limits": "There is no silicon channel, gate metal or fixed charge, and the layer was put at the interface by hand. The potentials have no explicit long-range electrostatics. PET-MAD's energies favour large dipoles more than r²SCAN's do, so it probably exaggerates differences between layers. The slab's free faces can set its gap. The melt's height is fixed by an assumed volume for each oxide, which the added thickness mostly repeats.", "note": "This is one small glass. Its step scatters from glass to glass by 0.6 to 1.2 V, depending on the layer, so only the mean of many is a prediction. A state's shares are as the DFT code divides it among the atoms, and another division would give other shares.", "zero_of_the_shifts": "The blank only adds HfO₂ to HfO₂, which should shift nothing, yet its vacuum step lies 0.26 ± 0.05 V from that of the stack with no layer, for an unknown cause. So the zero of these shifts is unsure by about that much, and those from the blank were mostly more negative than the measured ones.", "threshold_shift_of_all_cells_V": {"mean": -0.735, "standard_error": 0.08, "cells": 128, "mean_from_the_stack_with_no_layer": -0.47}, "r2SCAN": {"vacuum_step_hafnia_less_silica_eV": -0.834, "slab_gap_eV": 4.299, "highest_filled_state_shares": {"Si": 0.01, "O": 0.92, "Hf": 0.04, "Ca": 0.01, "Y": 0.03}, "lowest_empty_state_shares": {"Si": 0.0, "O": 0.39, "Hf": 0.6, "Ca": 0.0, "Y": 0.0}, "threshold_shift_V": -1.079, "largest_force_left_eV_per_angstrom": 0.109, "dopants": {"Ca": {"effective_coordination_number": 5.01, "oxygen_bond_angstrom": 2.335, "share_of_its_oxygens_on_Si": 0.41, "share_of_its_oxygens_on_Hf": 0.65}, "Y": {"effective_coordination_number": 5.11, "oxygen_bond_angstrom": 2.248, "share_of_its_oxygens_on_Si": 0.53, "share_of_its_oxygens_on_Hf": 0.58}}, "Si_O_Si_bridges": 41, "oxygens_on_one_Si": 14, "O_O_bonds": 0}, "structure_from_the_learned_potentials": {"cell_angstrom": [10.5, 10.5, 29.0], "elements": "Si Si O O O O Si Si O Si Si Si O O Si O O O O O Si Si Si O Si Si O O Si Si O Si O O O O O Si Si O O O O O O O O O O O Si O Si O O O Si O O O Si O O O O O O O O Si Si O O O O O O O O Hf Hf O Hf Hf O O Hf O O Hf Hf O O O Hf O O O O O O O Hf O O Hf Hf Hf Hf O O Hf Hf O O O Hf Hf O O O O O O Hf O O Hf Hf O O O O Hf O O Hf O O O Hf O Hf O Ca O O Ca O Ca Y Y Ca O O O Y O Y O O O", "tags": "010100010111011111010101011000001110111100011011101101011010000110011010122222112222222112211212121211111112222112212221112122121212211111221111111111111111111111", "positions_angstrom": [[0.085, 1.847, 6.333], [1.068, 8.212, 9.393], [5.733, 1.923, 8.996], [1.778, 3.8, 11.527], [9.48, 2.924, 5.702], [9.494, 8.159, 6.273], [8.336, 3.964, 6.329], [0.631, 0.034, 11.513], [6.788, 7.422, 6.043], [3.36, 3.292, 11.464], [6.896, 1.746, 10.134], [3.265, 0.357, 12.596], [6.843, 3.628, 5.754], [2.939, 7.165, 11.786], [4.182, 8.061, 11.39], [4.097, 4.173, 12.562], [5.505, 7.373, 12.074], [0.53, 1.551, 10.981], [8.656, 5.58, 6.225], [7.694, 8.697, 12.532], [0.212, 9.227, 6.624], [0.32, 3.14, 11.345], [4.4, 2.756, 8.601], [8.844, 5.861, 16.214], [8.275, 7.118, 6.705], [8.744, 7.479, 9.767], [1.223, 9.343, 10.58], [4.267, 8.167, 5.262], [3.259, 9.254, 6.012], [3.869, 7.798, 8.38], [1.657, 8.867, 5.901], [5.261, 3.991, 6.015], [7.404, 6.077, 13.357], [7.924, 6.625, 10.913], [9.606, 10.207, 12.026], [4.216, 2.88, 5.39], [4.04, 9.606, 11.945], [4.516, 0.865, 15.458], [7.077, 7.184, 12.26], [3.741, 3.446, 9.885], [1.594, 2.156, 5.784], [10.28, 0.24, 6.137], [2.362, 7.375, 8.808], [4.608, 8.082, 9.794], [1.641, 0.047, 12.793], [8.092, 7.309, 8.325], [6.979, 0.405, 11.131], [3.425, 1.66, 11.66], [8.353, 1.583, 9.399], [3.715, 9.208, 7.583], [7.716, 7.05, 16.438], [8.462, 9.046, 10.041], [5.203, 6.975, 5.941], [8.086, 8.427, 15.748], [8.313, 3.641, 7.909], [3.716, 0.808, 14.064], [8.13, 9.817, 11.4], [0.012, 2.103, 7.935], [10.35, 7.189, 9.816], [4.516, 6.73, 7.381], [3.172, 1.799, 6.061], [5.078, 5.465, 5.315], [3.427, 1.845, 7.672], [9.99, 3.585, 12.682], [9.91, 3.634, 10.058], [3.462, 0.288, 5.505], [4.916, 3.97, 7.628], [3.807, 4.846, 15.601], [6.815, 3.004, 11.098], [9.313, 2.744, 8.803], [2.944, 3.612, 16.172], [0.502, 9.185, 8.243], [7.801, 3.38, 14.524], [4.335, 4.216, 21.925], [1.858, 2.46, 23.683], [4.667, 5.966, 23.737], [9.917, 2.458, 23.738], [1.858, 5.963, 23.684], [9.653, 2.644, 16.281], [1.65, 7.58, 15.996], [3.224, 9.462, 22.21], [7.107, 9.464, 23.682], [5.812, 7.712, 23.312], [0.561, 4.208, 23.313], [4.335, 0.714, 21.926], [1.807, 7.713, 21.724], [0.56, 7.709, 23.311], [8.251, 5.949, 20.109], [7.845, 9.489, 19.959], [0.563, 0.709, 23.313], [8.475, 9.461, 22.21], [0.273, 4.267, 18.004], [6.062, 1.202, 15.301], [9.587, 0.71, 21.925], [4.288, 2.348, 18.568], [7.057, 7.709, 21.725], [7.964, 1.17, 17.727], [1.858, 9.461, 23.683], [0.392, 9.28, 19.605], [7.109, 5.964, 23.684], [8.213, 4.178, 18.194], [2.795, 0.814, 18.246], [6.8, 4.193, 19.592], [8.119, 7.417, 18.049], [3.082, 2.69, 20.109], [1.555, 7.622, 19.54], [1.65, 4.236, 19.594], [3.224, 5.965, 22.21], [5.81, 0.712, 23.312], [4.666, 9.462, 23.737], [7.105, 2.461, 23.682], [3.969, 9.558, 18.176], [8.001, 1.632, 15.634], [9.918, 5.959, 23.735], [1.807, 4.212, 21.727], [5.756, 5.904, 19.679], [8.474, 2.459, 22.211], [8.474, 5.96, 22.21], [4.664, 2.465, 23.738], [5.384, 8.21, 18.599], [5.469, 3.957, 17.915], [0.364, 7.249, 17.763], [9.585, 4.208, 21.926], [8.323, 2.395, 20.064], [3.224, 2.464, 22.21], [7.057, 0.711, 21.726], [0.529, 2.469, 19.841], [5.809, 4.213, 23.314], [9.6, 2.538, 18.343], [7.055, 4.213, 21.727], [0.417, 5.926, 19.954], [1.807, 0.714, 21.725], [9.586, 7.711, 21.923], [9.525, 5.817, 18.433], [0.135, 0.803, 17.939], [2.962, 5.928, 19.877], [7.044, 0.84, 19.562], [5.773, 2.473, 19.97], [4.336, 7.714, 21.923], [9.917, 9.459, 23.737], [1.358, 0.56, 19.602], [0.928, 6.132, 14.74], [6.917, 7.598, 19.678], [5.351, 0.521, 18.53], [0.824, 0.996, 15.693], [6.221, 6.444, 16.48], [1.618, 3.254, 15.36], [9.478, 8.929, 14.181], [2.836, 3.905, 17.808], [9.542, 9.316, 17.65], [4.448, 6.095, 17.951], [10.113, 4.384, 15.078], [6.074, 4.413, 15.635], [3.221, 7.499, 14.9], [2.953, 9.385, 20.026], [2.828, 7.801, 17.792], [7.864, 4.121, 12.468], [3.922, 2.237, 16.259], [2.933, 5.886, 13.553], [0.658, 9.214, 15.696], [4.112, 10.044, 16.247], [9.216, 0.494, 14.76]]}, "structure_after_r2SCAN": {"cell_angstrom": [10.5, 10.5, 29.0], "elements": "Si Si O O O O Si Si O Si Si Si O O Si O O O O O Si Si Si O Si Si O O Si Si O Si O O O O O Si Si O O O O O O O O O O O Si O Si O O O Si O O O Si O O O O O O O O Si Si O O O O O O O O Hf Hf O Hf Hf O O Hf O O Hf Hf O O O Hf O O O O O O O Hf O O Hf Hf Hf Hf O O Hf Hf O O O Hf Hf O O O O O O Hf O O Hf Hf O O O O Hf O O Hf O O O Hf O Hf O Ca O O Ca O Ca Y Y Ca O O O Y O Y O O O", "tags": "010100010111011111010101011000001110111100011011101101011010000110011010122222112222222112211212121211111112222112212221112122121212211111221111111111111111111111", "positions_angstrom": [[0.085, 1.847, 6.333], [1.074, 8.207, 9.386], [5.733, 1.923, 8.996], [1.846, 3.732, 11.543], [9.48, 2.924, 5.702], [9.494, 8.159, 6.273], [8.336, 3.964, 6.329], [0.665, 0.011, 11.497], [6.788, 7.422, 6.043], [3.42, 3.205, 11.449], [6.907, 1.748, 10.127], [3.318, 0.281, 12.544], [6.843, 3.628, 5.754], [2.985, 7.061, 11.744], [4.222, 7.972, 11.371], [4.215, 4.025, 12.544], [5.544, 7.294, 12.07], [0.581, 1.516, 10.937], [8.656, 5.58, 6.225], [7.717, 8.678, 12.506], [0.212, 9.227, 6.624], [0.382, 3.097, 11.318], [4.4, 2.756, 8.601], [9.07, 5.638, 16.094], [8.275, 7.118, 6.705], [8.754, 7.496, 9.754], [1.264, 9.32, 10.576], [4.267, 8.167, 5.262], [3.259, 9.254, 6.012], [3.869, 7.798, 8.38], [1.657, 8.867, 5.901], [5.261, 3.991, 6.015], [7.528, 6.05, 13.321], [7.949, 6.633, 10.883], [9.641, 10.182, 11.994], [4.216, 2.88, 5.39], [4.066, 9.518, 11.904], [4.718, 0.674, 15.335], [7.123, 7.152, 12.244], [3.745, 3.444, 9.876], [1.594, 2.156, 5.784], [10.28, 0.24, 6.137], [2.362, 7.375, 8.808], [4.641, 8.035, 9.778], [1.685, 0.022, 12.775], [8.092, 7.309, 8.325], [7.0, 0.41, 11.134], [3.478, 1.571, 11.59], [8.36, 1.575, 9.384], [3.715, 9.208, 7.583], [7.912, 6.796, 16.318], [8.475, 9.064, 10.018], [5.203, 6.975, 5.941], [8.259, 8.181, 15.63], [8.313, 3.641, 7.909], [3.809, 0.699, 14.005], [8.15, 9.815, 11.392], [0.012, 2.103, 7.935], [10.357, 7.19, 9.814], [4.516, 6.73, 7.381], [3.172, 1.799, 6.061], [5.078, 5.465, 5.315], [3.427, 1.845, 7.672], [10.067, 3.503, 12.665], [9.954, 3.613, 10.052], [3.462, 0.288, 5.505], [4.916, 3.97, 7.628], [3.982, 4.669, 15.569], [6.865, 3.018, 11.071], [9.313, 2.744, 8.803], [3.153, 3.389, 16.091], [0.502, 9.185, 8.243], [7.963, 3.195, 14.465], [4.575, 3.96, 21.802], [2.099, 2.204, 23.56], [4.908, 5.709, 23.614], [10.158, 2.202, 23.614], [2.099, 5.707, 23.561], [9.867, 2.382, 16.151], [1.822, 7.361, 15.909], [3.465, 9.206, 22.087], [7.348, 9.208, 23.558], [6.053, 7.455, 23.188], [0.801, 3.952, 23.19], [4.575, 0.457, 21.803], [2.047, 7.457, 21.601], [0.8, 7.453, 23.188], [8.482, 5.701, 19.986], [8.082, 9.235, 19.822], [0.804, 0.452, 23.19], [8.716, 9.205, 22.087], [0.487, 4.026, 17.872], [6.259, 0.993, 15.107], [9.828, 0.454, 21.802], [4.514, 2.084, 18.48], [7.298, 7.453, 21.601], [8.165, 0.925, 17.597], [2.099, 9.204, 23.56], [0.628, 9.046, 19.51], [7.349, 5.708, 23.561], [8.426, 3.927, 18.063], [3.017, 0.564, 18.107], [7.025, 3.944, 19.479], [8.321, 7.16, 17.925], [3.294, 2.41, 20.0], [1.778, 7.382, 19.437], [1.861, 3.985, 19.483], [3.464, 5.709, 22.087], [6.05, 0.455, 23.189], [4.907, 9.205, 23.614], [7.346, 2.204, 23.559], [4.198, 9.308, 18.037], [8.197, 1.401, 15.527], [10.158, 5.703, 23.612], [2.048, 3.956, 21.604], [5.988, 5.658, 19.577], [8.714, 2.202, 22.088], [8.715, 5.704, 22.087], [4.905, 2.209, 23.615], [5.597, 7.956, 18.489], [5.672, 3.711, 17.845], [0.563, 7.033, 17.675], [9.825, 3.951, 21.803], [8.556, 2.136, 19.935], [3.465, 2.208, 22.087], [7.298, 0.455, 21.603], [0.746, 2.229, 19.717], [6.05, 3.957, 23.19], [9.824, 2.289, 18.218], [7.295, 3.957, 21.604], [0.64, 5.675, 19.836], [2.048, 0.458, 21.602], [9.826, 7.454, 21.8], [9.743, 5.574, 18.317], [0.354, 0.551, 17.827], [3.189, 5.681, 19.76], [7.271, 0.586, 19.449], [6.005, 2.216, 19.867], [4.576, 7.457, 21.8], [10.158, 9.203, 23.614], [1.598, 0.323, 19.483], [1.147, 5.898, 14.662], [7.138, 7.347, 19.559], [5.571, 0.255, 18.446], [1.019, 0.749, 15.56], [6.433, 6.165, 16.381], [1.843, 3.014, 15.268], [9.628, 8.692, 14.068], [3.039, 3.633, 17.726], [9.731, 9.079, 17.572], [4.651, 5.861, 17.875], [10.329, 4.152, 15.001], [6.224, 4.114, 15.623], [3.392, 7.36, 14.813], [3.19, 9.145, 19.897], [3.034, 7.561, 17.678], [7.94, 4.064, 12.482], [4.189, 2.05, 16.169], [3.108, 5.752, 13.491], [0.815, 8.974, 15.579], [4.36, 9.842, 16.12], [9.395, 0.249, 14.666]]}, "run_times": ["melt and quench of 2 cells with the learned potential PET-MAD, 64 runs (162 atoms): 2,284 to 5,014 s each on 4 vCPUs (AMD EPYC, Intel Xeon).", "r²SCAN relaxation, 128 runs (162 atoms): 101 to 951 s each on 16 vCPUs (AMD EPYC, Intel Xeon).", "HSE06 single point, 4 runs (162 atoms): 421 to 576 s each on 16 vCPUs (AMD EPYC)."]}